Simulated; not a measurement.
{"formula": "Ti3InN", "space_group": "Cmmm", "property": "magnetic ground state among collinear orders", "method": {"name": "r²SCAN", "program": "dft", "known_error": "On metals with no moment on V to Ni or in an f shell in our tests, it told rightly whether a magnet has a net moment or is an antiferromagnet in 4 of 7, gave moments to 7 of 18 that have no magnetic order, and made weak magnets' moments several times too large. Its competing phases and elements may have used one too. Put on one zero, their energies agreed within 0.13 meV per atom in nine of ten, but about one magnetic run in fifty ended in another state."}, "notes": ["The moments are spins alone, and a site's is that within a sphere whose radius is about 0.4 of its atom's shortest bond.", "A label such as Ti1 counts that element's sites, in the structure's order.", "The polarisation is averaged over about 0.1 eV.", "This is the lowest state found from seven collinear starts."], "caution": "Some of these results are doubtful; see the notes after them.", "values": {"magnetic_order": "ferromagnetic", "kind_of_order_is_decided_in_this_method": false, "net_moment_μB_per_formula_unit": 0.33, "magnetisation_T": 0.051, "site_moments_μB": {"Ti1": 0.06, "Ti2": 0.05}, "spin_polarisation_at_fermi_level_percent": 8}, "structure": {"cell": {"a": 8.454, "b": 11.688, "c": 3.09}, "sites": [["Ti", "4i", 0, 0.2788, 0], ["Ti", "8q", 0.2129, 0.139, 0.5], ["In", "2a", 0, 0, 0], ["In", "2c", 0.5, 0, 0.5], ["N", "4e", 0.25, 0.25, 0]], "relaxed_in": "r²SCAN", "starting_structure": "a calculated one from the Alexandria database"}, "ground_state": {"method": "r²SCAN", "program": "dft", "energy_above_hull_meV_per_atom": 37}, "notes_on_the_results": {"notes": ["Its moments are too faint for the states to be ranked, so the kind of order isn't decided.", "The crystal lies 37 meV per atom above another structure of this formula, one from OQMD in space group Cmcm.", "The pairs that N bridges at over 140° are Ti–N–Ti at 4.08 Å (180°) and 4.28 Å (180°). DFT often gives a metal weak moments that the real one lacks, so this one's may not be real."]}}